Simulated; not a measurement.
{"formula": "Sc4Ir2Al", "space_group": "R-3m", "property": "relaxed structure and formation energy", "method": {"name": "r²SCAN", "program": "dft", "known_error": "On alloys and other crystals with few anions or none in our tests, it missed measured formation enthalpies by 0.05 eV per atom and volumes by 1.5% on average. Its competing phases and elements may have used any of our builds. Put on one zero, their energies agreed within 0.13 meV per atom in nine of ten, but about one magnetic run in fifty ended in another state."}, "notes": ["A learned potential took the relaxation's first steps, and DFT finished it. No distortion of lower symmetry was looked for, except any that an order of spins or orbitals brings, so the crystal may be unstable against one.", "The values with spin–orbit coupling rest on a further run, with no atom moved. All the others leave it out.", "The hull is built from a list of measured and predicted phases of these elements, in the same method. Most of those were relaxed by a learned potential and then loosely by DFT, which in a few left the potential's cell as it was.", "In our tests the cohesive energies of 22 transition metals missed by 0.4 eV per atom on average, and a compound carries its elements' errors in proportion.", "The states at the Fermi level are averaged over about 0.1 eV.", "A label such as Sc1 counts that element's sites, in the structure's order.", "The formation energy is relative to hcp Sc (ferromagnetic in r²SCAN, unlike the real metal; the moments lower that metal by about 40 meV per Sc atom), fcc Ir and fcc Al.", "Our list of phases has no other structure of this formula, so none was compared."], "structure": {"cell": {"a": 4.611, "c": 21.923}, "sites": [["Sc", "6c", 0, 0, 0.1313], ["Sc", "6c", 0, 0, 0.384], ["Ir", "6c", 0, 0, 0.2547], ["Al", "3a", 0, 0, 0]], "relaxed_in": "r²SCAN", "before_relaxation": {"source": "a calculated one from the Alexandria database", "space_group": "R-3m", "cell": {"a": 4.627, "c": 21.985}, "sites": [["Sc", "6c", 0, 0, 0.1312], ["Sc", "6c", 0, 0, 0.3838], ["Ir", "6c", 0, 0, 0.2548], ["Al", "3a", 0, 0, 0]]}}, "values": {"formation_energy_eV_per_atom": -0.832, "energy_above_hull_meV_per_atom": 48, "cohesive_energy_eV_per_atom": 5.68, "band_gap_eV": 0.0, "states_at_fermi_level_per_eV_per_atom": 0.53, "unenhanced_sommerfeld_coefficient_mJ_per_K2_per_mol_of_atoms": 1.25, "density_g_per_cm3": 7.3, "volume_Å3_per_atom": 19.23, "magnetic_order": "none", "formation_energy_with_spin_orbit_eV_per_atom": -0.829, "band_gap_with_spin_orbit_eV": 0.0, "states_at_fermi_level_with_spin_orbit_per_eV_per_atom": 0.52, "dimensions_of_bonding": 3, "is_polar": false, "nearest_neighbours_Å": {"Sc–Ir": 2.71, "Sc–Al": 2.88}, "neighbours": {"Sc1": "4 Ir (1 at 2.71 and 3 at 2.90 Å), 1 Al at 2.88 Å and 6 Sc (3 at 3.08 and 3 at 3.20 Å)", "Sc2": "4 Ir (3 at 2.73 and 1 at 2.83 Å), 3 Al at 2.89 Å and 6 Sc (3 at 3.20 and 3 at 3.47 Å)", "Ir": "8 Sc at 2.71 to 2.90 Å and 3 Al at 3.17 Å", "Al": "8 Sc (2 at 2.88 and 6 at 2.89 Å) and 6 Ir at 3.17 Å"}, "lowest_mixture_of_other_formulas": [{"formula": "Sc11Ir4", "space_group": "Fm-3m", "share_of_atoms": 0.569, "formation_energy_eV_per_atom": -0.746, "structure_is_from": "the Materials Project"}, {"formula": "Sc6Ir5Al7", "space_group": "P6_3/mcm", "share_of_atoms": 0.367, "formation_energy_eV_per_atom": -1.045, "structure_is_from": "OQMD"}, {"formula": "ScIr", "space_group": "Pm-3m", "share_of_atoms": 0.064, "formation_energy_eV_per_atom": -1.122, "structure_is_from": "the Materials Project"}], "energy_above_that_mixture_meV_per_atom": 48}, "notes_on_the_results": {"notes": ["No lower state came from starting with parallel spins."]}, "run_times": {"relaxation_and_ground_state": ["The learned potential PET-MAD, first guess at the structure, which DFT may not use (7 atoms): 14 s on 4 vCPUs (AMD EPYC).", "r²SCAN single point, 5 runs (7 atoms): from 7 s (256 k-points, light settings) to 16 s (864 k-points) on 4 vCPUs (AMD EPYC), summing to 55 s.", "r²SCAN relaxation (7 atoms, 256 k-points, 6 steps): 15 s on 4 vCPUs (AMD EPYC).", "r²SCAN relaxation (7 atoms, 864 k-points, 5 steps): 10 s on 16 vCPUs (AMD EPYC).", "r²SCAN single point with band energies (7 atoms, 392 k-points, bands at 168 k-points): 16 s on 4 vCPUs (AMD EPYC).", "r²SCAN single point with density of states (7 atoms, 196 k-points, 1,568-point k-mesh for the density of states): 13 s on 4 vCPUs (AMD EPYC).", "r²SCAN+SOC single point with density of states (7 atoms, 196 k-points, 1,568-point k-mesh for the density of states): 17 s on 16 vCPUs (AMD EPYC).", "Together these used 15 vCPU-minutes."]}}